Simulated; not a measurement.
{"formula": "Y6GeAs2Te3", "space_group": "C2/m", "property": "optical response and colour of a metal", "method": {"name": "r²SCAN+rVV10", "program": "dft", "known_error": "In our tests on 21 metals, its reflectance near 633 nm missed the measured one by 4 percentage points in the median, but by 19 to 28 in copper, TiN and AuAl₂, and in an earlier test by 38 in VN."}, "notes": ["The spectrum is that of independent particles, without local fields or spin–orbit coupling. The free electrons' damping isn't calculated, but taken as 0.1 eV. The transitions between bands are smeared by 0.1 eV, and their lifetimes, which would smooth peaks and dips, are left out.", "A reflectance is a flat surface's at normal incidence, and the colour is that of its mirror reflection in daylight. They and ε are means over polarisations. The film is free-standing and has that mean ε, and the sunlight is AM1.5G. The sphere is far smaller than the wavelength, and a value for a range is a mean over photon energy.", "The lowest plasmon is taken as the first energy at which ε₁ rises through zero with an ε₂ under 2, or under 5 if that zero is sharp. The strongest peak of energy loss can lie far higher. Over 8 eV ε₁ often grazes zero, so the plasmon can be many eV wide, and another zero could have counted. Its energy hasn't been tested against measurement."], "structure": {"cell": {"a": 18.572, "b": 4.2, "c": 8.545, "beta": 104.66}, "sites": [["Y", "4i", 0.1584, 0, 0.0985], ["Y", "4i", 0.1733, 0, 0.5667], ["Y", "4i", 0.4944, 0, 0.769], ["Ge", "2a", 0, 0, 0], ["As", "4i", 0.3329, 0, 0.6657], ["Te", "2c", 0, 0, 0.5], ["Te", "4i", 0.3321, 0, 0.167]], "relaxed_in": "r²SCAN+rVV10", "starting_structure": "a guess, made by putting other elements into a known structure and scaling its cell"}, "values": {"unscreened_plasma_energy_of_free_electrons_eV": 3.73, "least_unscreened_plasma_energy_over_polarisations_eV": 3.13, "polarisation_of_plasmon_and_onset": "in the direction in which the crystal conducts best", "lowest_plasmon_eV": 15.93, "interband_onset_eV": null, "reflectance_percent": {"450 nm": 31, "550 nm": 31, "633 nm": 30, "650 nm": 30}, "permittivity_at_633_nm": {"ε1": 7.2, "ε2": 7.0}, "interband_ε2": {"0.5 eV": 1.6, "0.75 eV": 0.62, "1 eV": 0.58, "1.25 eV": 3.3, "1.5 eV": 4.5, "2 eV": 6.8, "3 eV": 8.1, "5 eV": 9.9}, "colour_CIELAB": {"L*": 62, "a*": 0, "b*": -1, "C*": 1}, "sunlight_absorbed_by_an_opaque_piece_percent": 63, "daylight_through_a_10_nm_film_percent": 49, "width_of_hyperbolic_range_eV": 0.17, "absorption_of_a_small_sphere_in_water_um2_per_um3": {"400 to 700 nm": 12, "700 to 1350 nm": 10}, "mean_interband_ε2_from_800_to_2500_nm": 1.9}, "ground_state": {"method": "r²SCAN+rVV10", "program": "dft", "energy_above_hull_meV_per_atom": 4, "magnetic_order": "none"}, "notes_on_the_results": {"notes": ["The free electrons' plasma energy is 3.73 eV (4.1 along b, 3.9 at 49° from a and 3.1 at 35° from c). The plasmon is given for light polarised in the direction in which the crystal conducts best. That polarisation's ε₁ first rises through zero at 1.13 eV, but with an ε₂ of 2.9 that is too damped to count as a plasmon. With such a loss a zero counts only if its width is under a fifth of its energy, and this one's width is 0.23 eV, which depends on the assumed damping. The lowest zero that is sharp, or has little loss, is the plasmon at 15.93 eV.", "Up to 8 eV, the mean ε₂ of the transitions between bands has a local peak of 10 at 4.7 eV. For light polarised in the direction in which the crystal conducts best, the ε₂ of the transitions between bands is already over 1 at 0.3 eV, the lowest energy that is looked at, so no onset is given. But it falls under 1 higher up. Counting only energies below 5 eV, it stays there longest from 0.33 eV, and that stretch ends at 1.04 eV. A clear window, in which it stays under 1 just above the plasmon, is looked for only where the plasmon lies under 5 eV.", "At 633 nm, depending on the polarisation, the reflectance runs from 28 to 33%, a contrast of 4 points by the unrounded values.", "Between 0.5 and 5 eV, a small sphere of it in water absorbs with its most prominent peak at 1.04 eV, where its cross-section for each volume is 33 μm² per μm³ and ε is −3.6 + 2.0i for the polarisation that absorbs most. By 5 eV that cross-section has risen further, to 40. The sphere's plasmon needs ε₁ near −3.5 and a small ε₂.", "From 0.92 eV to 1.09 eV the crystal is hyperbolic: ε₁ is negative for one polarisation and positive for another, and in both larger in size than ε₂. The loss matters least at 0.97 eV, where ε is −6.3 + 2.3i at 48° from a and 3.5 + 1.3i at 33° from c. Its lower end is set by the positive ε₁, and just beyond it ε is 1.5 + 1.5i at 33° from c. Its upper end is set by the negative ε₁, and just beyond it ε is −1.6 + 1.9i at 47° from a."]}, "run_times": {"this_property": ["r²SCAN+rVV10 single point with independent-particle optics (12 atoms, 200 k-points, 100-point k-mesh for the optics, 199 bands, k·p interpolation between the k-points): 87 s on 16 vCPUs (Intel Xeon)."]}}